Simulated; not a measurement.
{"formula": "Li2PtH6", "space_group": "Fm-3m", "property": "Seebeck coefficient against doping and temperature", "of": {"carriers": "electrons"}, "method": {"name": "Boltzmann equation at a constant relaxation time, on HSE06's bands with spin–orbit coupling, as our own script fitted them to its levels and r²SCAN's", "program": "The DFT code and BoltzTraP2 26.3.1", "known_error": "In our only tests with gaps over 1 eV in r²SCAN, on three oxides and TiCoSb, whose gaps reach 2.2 eV, it fell short of all 14 measured coefficients, typically by a third."}, "notes": ["BoltzTraP2 interpolated the bands from 182 k-points that symmetry leaves distinct, and misses further points near the edges by about 1 meV.", "Each mass is that of one parabolic band with as many electrons and the same conductivity or Seebeck coefficient.", "While one sign of carrier conducts, the coefficient depends on how the relaxation time changes with energy, and not on its length. The second set of values has scattering in proportion to the density of states, which in doped crystals missed measurements by more, nearly always falling short, and sometimes had the wrong sign.", "The highest power factor is sought among the dopings of 10¹⁷ to 10²¹ per cm³ that give the coefficient the carriers' own sign, and leave the Fermi level within 0.5 eV of the gap.", "Doping only moves the Fermi level in the static crystal's bands, which is crude at 10²¹ per cm³. Phonon drag and polarons are left out, and whether the crystal can be so doped or so heated isn't calculated.", "The remaining notes are on the crystal's structure and ground state.", "The gap in r²SCAN is typically 20 to 30% too narrow, by our tests."], "structure": {"cell": {"a": 6.692}, "sites": [["Li", "8c", 0.25, 0.25, 0.25], ["Pt", "4a", 0, 0, 0], ["H", "24e", 0.2436, 0, 0]], "relaxed_in": "r²SCAN", "starting_structure": "a calculated one from the Materials Project"}, "values": {"net_doping_per_cm3": [1e+18, 1e+19, 1e+20, 1e+21], "seebeck_coefficient_microvolt_per_K": {"300 K": [-472, -277, -107, -26], "600 K": [-561, -364, -178, -51], "900 K": [-615, -417, -225, -75]}, "seebeck_coefficient_with_scattering_by_density_of_states_microvolt_per_K": {"300 K": [-423, -232, -76, -15], "600 K": [-514, -318, -138, -31], "900 K": [-567, -370, -182, -47]}, "conductivity_over_relaxation_time_1e18_per_ohm_m_s": {"300 K": [0.072, 0.72, 7.1, 66], "600 K": [0.071, 0.71, 7.0, 66], "900 K": [0.07, 0.7, 6.9, 65]}, "fermi_level_above_the_conduction_band_bottom_eV": {"300 K": [-0.08, -0.01, 0.08, 0.41], "600 K": [-0.21, -0.09, 0.06, 0.4], "900 K": [-0.36, -0.18, 0.02, 0.4]}, "conductivity_mass_in_electron_masses": {"300 K": [0.39, 0.39, 0.4, 0.43], "600 K": [0.4, 0.4, 0.4, 0.43], "900 K": [0.4, 0.41, 0.41, 0.43]}, "seebeck_mass_in_electron_masses": {"300 K": [0.84, 0.84, 0.84, 0.86], "600 K": [0.85, 0.85, 0.85, 0.86], "900 K": [0.85, 0.85, 0.86, 0.86]}, "highest_power_factor_over_relaxation_time_1e10_W_per_m_K2_s": {"300 K": 8.3, "600 K": 23, "900 K": 42}, "doping_at_that_power_factor_per_cm3": {"300 K": 7e+19, "600 K": 2e+20, "900 K": 4e+20}, "seebeck_coefficient_at_that_power_factor_microvolt_per_K": {"300 K": -131, "600 K": -130, "900 K": -133}, "gap_of_these_bands_eV": 3.87}, "ground_state": {"method": "r²SCAN", "program": "dft", "energy_above_hull_meV_per_atom": 0, "magnetic_order": "none"}, "notes_on_the_results": {"notes": ["The bands are r²SCAN's, corrected by a fit to HSE06's own levels at 56 k-points. Near the edges the fit misses a point that is left out of it by about 1 meV, on average.", "The bands have a gap of 3.87 eV, against a gap of 3.28 eV in r²SCAN with spin–orbit coupling.", "Within 0.3 eV of their bottom, the conduction bands have minima at X (3 valleys). Valleys with a barrier of under 15 meV between them count as one."]}, "run_times": {"this_property": ["r²SCAN+SOC single point with band energies, 4 runs (9 atoms, 5×5×5 k-mesh): from 4 s (bands at 6 k-points) to 9 s (bands at 29 k-points) on 4 vCPUs (AMD EPYC), summing to 24 s.", "r²SCAN+SOC single point with band energies, 2 runs (9 atoms, 5×5×5 k-mesh): 5 s (bands at 58 k-points) and 7 s (bands at 107 k-points) on 16 vCPUs (AMD EPYC).", "Gaussian-process model of a hybrid's correction to the bands, 3 runs: 1 s each on 4 vCPUs (AMD EPYC), summing to 3 s.", "HSE06+SOC single point with band energies, 2 runs (9 atoms, 4×4×4 k-mesh, light settings): 18 s (bands at 20 k-points) and 20 s (bands at 28 k-points) on 16 vCPUs (AMD EPYC).", "BoltzTraP2, band interpolation and Boltzmann transport (9 atoms, 4 bands, 182 irreducible k-points): 5 s on 4 vCPUs (AMD EPYC).", "BoltzTraP2, band interpolation and search for valleys (9 atoms, 4 bands, 182 irreducible k-points): 3 s on 4 vCPUs (AMD EPYC).", "Together these used 16 vCPU-minutes."]}}